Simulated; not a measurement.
{"formula": "RbZnNpS3", "space_group": "Cmcm", "property": "effective masses", "method": {"name": "r²SCAN+rVV10 without spin–orbit coupling or phonons, as the bare bands' conductivity masses, averaged over each edge's carriers at 300 K", "program": "The DFT code and BoltzTraP2 26.3.1"}, "notes": ["A carrier's mass is the harmonic mean over directions.", "The distance to the next band is the least at one k-point, among the states within 0.1 eV of the edge.", "The masses are averaged over magnetic domains.", "The moments are held in their order, which a real crystal may have lost at 300 K. Another order, even of nearly the same energy, can halve or double a heavy mass.", "Values are capped at 50 mₑ. A heavier mass is only rough, and the interpolation's noise can make it far too light.", "In reality an actinide's 5f bands are much changed by spin–orbit coupling and by correlation, which are left out, so the figures for any edge that is made of them are only a rough guide.", "The remaining notes are on the crystal's structure and ground state.", "A partly filled 5f shell has several states in r²SCAN, and a calculation can end in one that is up to 0.1 eV per atom above the lowest, with another gap and another ranking of the magnetic orders.", "The ground state's moments on neptunium are the spins alone, without the orbital moments that spin–orbit coupling brings. The real moments on neptunium, and their order, may be quite different, or they may vanish.", "r²SCAN puts the filled 5f levels of neptunium too high and the empty ones too low, so the real gap may be much wider than r²SCAN's.", "With spin–orbit coupling a gap in r²SCAN+rVV10 is usually too narrow, so it needn't be nearer the real one than the gap without.", "r²SCAN+rVV10 can choose the wrong magnetic order, or give one to a crystal that really has none."], "caution": "Some of these results are doubtful; see the notes after them.", "values": {"electron_mass_mₑ": 0.89, "electron_masses_by_direction_mₑ": {"along a": 0.44, "along c": 1.4, "along b": 2.4}, "electron_density_of_states_mass_mₑ": 1.1, "effective_density_of_conduction_states_at_300_K_per_cm3": 2.8e+19, "distance_to_the_next_conduction_band_of_its_spin_eV": 0.01, "hole_mass_mₑ": 3.8, "hole_masses_by_direction_mₑ": {"along c": 1.5, "along a": 8.0, "along b": "over 50"}, "hole_density_of_states_mass_mₑ": 4.9, "effective_density_of_valence_states_at_300_K_per_cm3": 2.8e+20, "distance_to_the_next_valence_band_of_its_spin_eV": 0.0}, "structure": {"cell": {"a": 4.071, "b": 14.415, "c": 10.798}, "sites": [["Rb", "4c", 0, 0.2594, 0.25], ["Zn", "4c", 0, 0.5406, 0.25], ["Np", "4a", 0, 0, 0], ["S", "4c", 0, 0.9436, 0.25], ["S", "8f", 0, 0.376, 0.5689]], "relaxed_in": "r²SCAN+rVV10", "starting_structure": "a calculated one from the Alexandria database"}, "ground_state": {"method": "r²SCAN+rVV10", "program": "dft", "energy_above_hull_meV_per_atom": 17, "magnetic_order": "antiferromagnetic"}, "notes_on_the_results": {"notes": ["Holes: 1.52 mₑ along c, 7.98 along a and 61 along b, with a harmonic mean of 3.76. Their density-of-states mass, with all bands and valleys, is 4.94 mₑ. At the edge's own wavevector, the next band of its spin lies 0.11 eV lower. Among the states within 0.1 eV of the edge, that vertical distance falls to zero.", "The gap of these bands, 1.31 eV, is well under HSE06's, 2.33, so their edges may be other states than the real ones, or have other shapes.", "The magnetic cell is twice as large as the crystal's primitive cell. That folds the bands, so the next band can be the same one, brought from another wavevector."], "on_the_method": {"known_error": "We have no test on magnets or on bands as narrow as its holes', whose masses depend strongly on the functional, and whose real carriers often hop as small polarons."}}, "run_times": {"this_property": ["r²SCAN+rVV10 single point with band energies, 6 runs (24 atoms, 72 k-points, spin-polarised): from 4.3 min (bands at 32 k-points) to 16 min (bands at 320 k-points) on 16 vCPUs, summing to 58 min.", "BoltzTraP2, band interpolation and Boltzmann transport (24 atoms, 32 bands, 600 irreducible k-points): 21 s on 4 vCPUs (Intel Xeon).", "Together these used 16 vCPU-hours."]}}